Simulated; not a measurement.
{"material": "GaN/In₀.₀₆₂₅Al₀.₃₁₂₅Ga₀.₆₂₅N on GaN(0001)", "family": "junctions of wurtzite nitrides and oxides", "design": {"substrate": "GaN", "face": "0001", "first": "GaN", "second": "In0.0625Al0.3125Ga0.625N"}, "junction": "GaN/In₀.₀₆₂₅Al₀.₃₁₂₅Ga₀.₆₂₅N on GaN(0001)", "substrate": "GaN", "face": "0001", "method": "VASP. Each layer is strained to the substrate's lattice and relaxed in r²SCAN+rVV10. Its band edges are HSE06's, plus the shift that spin–orbit coupling gives the valence edge in r²SCAN. A superlattice of the two, relaxed in r²SCAN, lines them up. An alloy's conduction edge is the centre of its lowest unfolded valley.", "check_against_measurements": {"summary": "Against ten measured wurtzite junctions, all with GaN or ZnO as one side, changes in the barrier for holes were worse than predicting none. That comes from ScAlN on GaN, which missed a second-hand value (Jin et al., 2020, as quoted by Lonergan et al., 2026) by 0.79 eV. Our DFT code gives the same barrier within 0.01, and the cause is unchecked. Scandium was left out of these rules after that was seen. The other nine missed by 0.07 on average, where their measured barriers average only 0.11 and none is over 0.25, so they miss the bar too. Of four barriers for electrons, two came out at about half the measured value, and one at over twice it. Larger barriers are unchecked, and the gaps weren't scored.", "properties": {"barrier for electrons": {"bar": "missed, with only four measured junctions against the six needed, which were 0.18 eV off on barriers that average 0.33", "least_change_taken_as_resolved": "0.35 eV"}, "barrier for holes": {"bar": "missed, with an error in a change of 0.25 eV, or 0.09 without one junction with scandium, where predicting no change has 0.17 and the bar is half of that", "least_change_taken_as_resolved": "0.35 eV"}}, "failed": {"barrier for holes, counting one junction with scandium, which was then left out of the family": "an error in a change of 0.25 eV, against a bar of 0.09 and 0.17 for predicting no change"}}, "limits": "The atoms are at rest and the interfaces abrupt. Each layer is taken as coherent and uniform, whether or not it could be grown so. This method's gaps are mostly too small, by up to about 0.3 eV in cubic III–V compounds, 0.5 in cubic II–VI ones and 0.9 in ZnO, so it can close a narrow gap that is really open. On this polar face the layers' polarisation gives them fields. The barriers are the steps at the interfaces, without those. An alloy's small cell can split its top valence bands without any strain, which lifts its valence edge. The small cell also mixes the valleys, so the conduction edge can lie 0.3 eV above the cell's lowest level, and is then uncertain by about 0.1. The line-up is the mean over two cuts of the alloy's cell, of which the first is shown.", "definition": "A barrier is the step in energy that a carrier meets in passing from the first layer into the second, as the mean of the superlattice's two interfaces. For electrons it is the second layer's conduction edge less the first's, and for holes the first layer's valence edge less the second's.", "barriers_eV": {"HSE06": {"electrons": 0.172, "holes": 0.076}, "HSE06 with spin–orbit coupling": {"electrons": 0.172, "holes": 0.076}}, "alignment_as_calculated": "of type I, with both carriers in the first layer, though its smaller barrier is near enough to zero for the method's error to change the type", "fields_along_0001_in_the_superlattices_layers_MV_per_cm": [-0.2, 0.9], "first_layer": {"material": "GaN", "cell": "four atoms", "unstrained_a_by_Vegards_law_A": 3.182, "mean_strain_in_plane_percent": 0.0, "strain_along_growth_axis_percent": -0.0, "mean_tensile_stress_in_plane_GPa": 0.0, "mean_bond_lengths_A": {"Ga–N": 1.947}, "band_gap_eV": {"HSE06": 3.224, "HSE06 with spin–orbit coupling": 3.223}, "HSE06_valleys_above_conduction_edge_eV": {"Γ": [-0.0], "U": [2.18, 2.18, 2.18], "K": [3.11], "M": [3.15, 3.15, 3.15]}, "r2SCAN_splitting_of_top_two_valence_bands_eV": 0.004, "structure_before_relaxing": {"cell_A": [[3.182, 0.0, 0.0], [-1.591, 2.756, 0.0], [0.0, 0.0, 5.181]], "symbols": ["Ga", "N", "Ga", "N"], "positions_A": [[0.0, 1.837, 1.295], [0.0, 1.837, 3.238], [1.591, 0.919, 3.886], [1.591, 0.919, 0.648]]}, "structure_after_relaxing": {"cell_A": [[3.182, 0.0, 0.0], [-1.591, 2.756, 0.0], [0.0, 0.0, 5.181]], "symbols": ["Ga", "N", "Ga", "N"], "positions_A": [[0.0, 1.837, 1.291], [0.0, 1.837, 3.243], [1.591, 0.919, 3.881], [1.591, 0.919, 0.652]]}}, "second_layer": {"material": "In0.0625Al0.3125Ga0.625N", "cell": "one special quasirandom structure of 32 atoms", "unstrained_a_by_Vegards_law_A": 3.179, "mean_strain_in_plane_percent": 0.09, "strain_along_growth_axis_percent": 0.2, "mean_tensile_stress_in_plane_GPa": 0.6, "mean_bond_lengths_A": {"Al–N": 1.906, "Ga–N": 1.95, "In–N": 2.089}, "band_gap_eV": {"HSE06": 3.472, "HSE06 with spin–orbit coupling": 3.471}, "HSE06_valleys_above_conduction_edge_eV": {"Γ": [0.0], "U": [1.9, 1.89, 1.91], "K": [2.63], "M": [2.78, 2.75, 2.79]}, "r2SCAN_splitting_of_top_two_valence_bands_by_strain_and_the_cells_low_symmetry_eV": 0.034, "structure_before_relaxing": {"cell_A": [[6.364, 0.0, 0.0], [-3.182, 5.511, 0.0], [0.0, 0.0, 10.29]], "symbols": ["Al", "N", "Ga", "N", "Al", "N", "Ga", "N", "Ga", "N", "Ga", "N", "Al", "N", "Ga", "N", "Ga", "N", "In", "N", "Ga", "N", "Al", "N", "Ga", "N", "Ga", "N", "Al", "N", "Ga", "N"], "positions_A": [[0.0, 1.837, 1.286], [0.0, 1.837, 3.216], [1.591, 0.919, 3.859], [1.591, 0.919, 0.643], [0.0, 1.837, 6.431], [0.0, 1.837, 8.361], [1.591, 0.919, 9.004], [1.591, 0.919, 5.788], [-1.591, 4.593, 1.286], [-1.591, 4.593, 3.216], [0.0, 3.674, 3.859], [0.0, 3.674, 0.643], [-1.591, 4.593, 6.431], [-1.591, 4.593, 8.361], [0.0, 3.674, 9.004], [0.0, 3.674, 5.788], [3.182, 1.837, 1.286], [3.182, 1.837, 3.216], [4.773, 0.919, 3.859], [4.773, 0.919, 0.643], [3.182, 1.837, 6.431], [3.182, 1.837, 8.361], [4.773, 0.919, 9.004], [4.773, 0.919, 5.788], [1.591, 4.593, 1.286], [1.591, 4.593, 3.216], [3.182, 3.674, 3.859], [3.182, 3.674, 0.643], [1.591, 4.593, 6.431], [1.591, 4.593, 8.361], [3.182, 3.674, 9.004], [3.182, 3.674, 5.788]]}, "structure_after_relaxing": {"cell_A": [[6.364, 0.0, 0.0], [-3.182, 5.511, 0.0], [0.0, 0.0, 10.317]], "symbols": ["Al", "N", "Ga", "N", "Al", "N", "Ga", "N", "Ga", "N", "Ga", "N", "Al", "N", "Ga", "N", "Ga", "N", "In", "N", "Ga", "N", "Al", "N", "Ga", "N", "Ga", "N", "Al", "N", "Ga", "N"], "positions_A": [[0.009, 1.844, 1.233], [0.091, 1.895, 3.112], [1.579, 0.935, 3.863], [1.555, 0.925, 0.645], [0.009, 1.843, 6.492], [-0.024, 1.821, 8.38], [1.585, 0.907, 9.015], [1.55, 0.907, 5.845], [-1.586, 4.593, 1.286], [-1.589, 4.592, 3.252], [0.011, 3.66, 3.874], [-0.01, 3.64, 0.635], [-1.59, 4.593, 6.425], [-1.587, 4.594, 8.32], [-0.006, 3.675, 9.004], [0.006, 3.667, 5.869], [3.174, 1.841, 1.234], [3.088, 1.892, 3.177], [4.782, 0.924, 3.892], [4.812, 0.938, 0.608], [3.167, 1.842, 6.493], [3.211, 1.817, 8.44], [4.784, 0.915, 9.006], [4.809, 0.898, 6.008], [1.588, 4.583, 1.236], [1.587, 4.486, 3.172], [3.169, 3.673, 3.875], [3.195, 3.684, 0.626], [1.588, 4.581, 6.491], [1.59, 4.623, 8.384], [3.191, 3.684, 9.004], [3.173, 3.712, 5.855]]}}, "superlattice_before_relaxing": {"cell_A": [[6.364, 0.0, 0.0], [-3.182, 5.511, 0.0], [0.0, 0.0, 31.018]], "symbols": ["Ga", "N", "Ga", "N", "Ga", "N", "Ga", "N", "Ga", "N", "Ga", "N", "Ga", "N", "Ga", "N", "Ga", "N", "Ga", "N", "Ga", "N", "Ga", "N", "Ga", "N", "Ga", "N", "Ga", "N", "Ga", "N", "Ga", "N", "Ga", "N", "Ga", "N", "Ga", "N", "Ga", "N", "Ga", "N", "Ga", "N", "Ga", "N", "Al", "N", "Ga", "N", "Al", "N", "Ga", "N", "Ga", "N", "Ga", "N", "Al", "N", "Ga", "N", "Ga", "N", "In", "N", "Ga", "N", "Al", "N", "Ga", "N", "Ga", "N", "Al", "N", "Ga", "N", "Al", "N", "Ga", "N", "Ga", "N", "Ga", "N", "Ga", "N", "In", "N", "Ga", "N", "Ga", "N"], "positions_A": [[0.0, 1.837, 1.291], [-0.0, 1.837, 3.243], [1.591, 0.919, 3.881], [1.591, 0.919, 0.652], [0.0, 1.837, 6.471], [-0.0, 1.837, 8.423], [1.591, 0.919, 9.062], [1.591, 0.919, 5.833], [0.0, 1.837, 11.652], [-0.0, 1.837, 13.604], [1.591, 0.919, 14.243], [1.591, 0.919, 11.014], [-1.591, 4.593, 1.291], [-1.591, 4.593, 3.243], [-0.0, 3.674, 3.881], [0.0, 3.674, 0.652], [-1.591, 4.593, 6.471], [-1.591, 4.593, 8.423], [-0.0, 3.674, 9.062], [0.0, 3.674, 5.833], [-1.591, 4.593, 11.652], [-1.591, 4.593, 13.604], [-0.0, 3.674, 14.243], [0.0, 3.674, 11.014], [3.182, 1.837, 1.291], [3.182, 1.837, 3.243], [4.773, 0.919, 3.881], [4.773, 0.919, 0.652], [3.182, 1.837, 6.471], [3.182, 1.837, 8.423], [4.773, 0.919, 9.062], [4.773, 0.919, 5.833], [3.182, 1.837, 11.652], [3.182, 1.837, 13.604], [4.773, 0.919, 14.243], [4.773, 0.919, 11.014], [1.591, 4.593, 1.291], [1.591, 4.593, 3.243], [3.182, 3.674, 3.881], [3.182, 3.674, 0.652], [1.591, 4.593, 6.471], [1.591, 4.593, 8.423], [3.182, 3.674, 9.062], [3.182, 3.674, 5.833], [1.591, 4.593, 11.652], [1.591, 4.593, 13.604], [3.182, 3.674, 14.243], [3.182, 3.674, 11.014], [0.009, 1.844, 16.776], [0.091, 1.895, 18.655], [1.579, 0.935, 19.406], [1.555, 0.925, 16.188], [0.009, 1.843, 22.035], [-0.024, 1.821, 23.922], [1.585, 0.907, 24.558], [1.55, 0.907, 21.387], [-1.586, 4.593, 16.829], [-1.589, 4.592, 18.795], [0.011, 3.66, 19.417], [-0.01, 3.64, 16.178], [-1.59, 4.593, 21.968], [-1.587, 4.594, 23.863], [-0.006, 3.675, 24.547], [0.006, 3.667, 21.411], [3.174, 1.841, 16.777], [3.088, 1.892, 18.72], [4.782, 0.924, 19.435], [4.812, 0.938, 16.15], [3.167, 1.842, 22.036], [3.211, 1.817, 23.983], [4.784, 0.915, 24.548], [4.809, 0.898, 21.55], [1.588, 4.583, 16.779], [1.587, 4.486, 18.714], [3.169, 3.673, 19.417], [3.195, 3.684, 16.168], [1.588, 4.581, 22.034], [1.59, 4.623, 23.927], [3.191, 3.684, 24.546], [3.173, 3.712, 21.397], [0.009, 1.844, 27.092], [0.091, 1.895, 28.971], [1.579, 0.935, 29.723], [1.555, 0.925, 26.505], [-1.586, 4.593, 27.145], [-1.589, 4.592, 29.112], [0.011, 3.66, 29.734], [-0.01, 3.64, 26.495], [3.174, 1.841, 27.094], [3.088, 1.892, 29.036], [4.782, 0.924, 29.752], [4.812, 0.938, 26.467], [1.588, 4.583, 27.095], [1.587, 4.486, 29.031], [3.169, 3.673, 29.734], [3.195, 3.684, 26.485]]}, "superlattice_after_relaxing": {"cell_A": [[6.364, 0.0, 0.0], [-3.182, 5.511, 0.0], [0.0, 0.0, 31.018]], "symbols": ["Ga", "N", "Ga", "N", "Ga", "N", "Ga", "N", "Ga", "N", "Ga", "N", "Ga", "N", "Ga", "N", "Ga", "N", "Ga", "N", "Ga", "N", "Ga", "N", "Ga", "N", "Ga", "N", "Ga", "N", "Ga", "N", "Ga", "N", "Ga", "N", "Ga", "N", "Ga", "N", "Ga", "N", "Ga", "N", "Ga", "N", "Ga", "N", "Al", "N", "Ga", "N", "Al", "N", "Ga", "N", "Ga", "N", "Ga", "N", "Al", "N", "Ga", "N", "Ga", "N", "In", "N", "Ga", "N", "Al", "N", "Ga", "N", "Ga", "N", "Al", "N", "Ga", "N", "Al", "N", "Ga", "N", "Ga", "N", "Ga", "N", "Ga", "N", "In", "N", "Ga", "N", "Ga", "N"], "positions_A": [[0.018, 1.846, 1.338], [0.011, 1.843, 3.281], [1.592, 0.914, 3.909], [1.588, 0.924, 0.64], [-0.001, 1.837, 6.479], [0.0, 1.838, 8.429], [1.592, 0.922, 9.063], [1.592, 0.916, 5.855], [-0.001, 1.838, 11.645], [-0.003, 1.837, 13.593], [1.587, 0.917, 14.228], [1.592, 0.923, 11.012], [-1.59, 4.593, 1.283], [-1.589, 4.594, 3.245], [-0.003, 3.677, 3.909], [0.004, 3.667, 0.642], [-1.59, 4.594, 6.493], [-1.591, 4.594, 8.438], [0.003, 3.675, 9.064], [-0.002, 3.677, 5.854], [-1.59, 4.596, 11.64], [-1.59, 4.596, 13.587], [-0.005, 3.675, 14.226], [0.002, 3.676, 11.012], [3.164, 1.845, 1.332], [3.172, 1.843, 3.277], [4.773, 0.919, 3.885], [4.775, 0.918, 0.822], [3.185, 1.838, 6.479], [3.184, 1.839, 8.428], [4.774, 0.92, 9.063], [4.774, 0.92, 5.839], [3.184, 1.837, 11.651], [3.184, 1.835, 13.603], [4.775, 0.922, 14.252], [4.773, 0.92, 11.011], [1.59, 4.572, 1.332], [1.591, 4.581, 3.277], [3.187, 3.677, 3.906], [3.179, 3.671, 0.648], [1.593, 4.596, 6.479], [1.592, 4.595, 8.428], [3.181, 3.675, 9.066], [3.186, 3.677, 5.852], [1.59, 4.597, 11.651], [1.588, 4.599, 13.603], [3.186, 3.679, 14.22], [3.18, 3.675, 11.016], [0.015, 1.849, 16.787], [0.094, 1.897, 18.66], [1.576, 0.932, 19.411], [1.554, 0.931, 16.18], [0.007, 1.841, 22.027], [-0.025, 1.82, 23.907], [1.585, 0.906, 24.541], [1.548, 0.904, 21.385], [-1.59, 4.594, 16.82], [-1.592, 4.592, 18.789], [0.006, 3.66, 19.422], [-0.011, 3.639, 16.176], [-1.59, 4.592, 21.965], [-1.586, 4.593, 23.851], [-0.005, 3.673, 24.531], [0.004, 3.666, 21.408], [3.161, 1.847, 16.796], [3.082, 1.894, 18.731], [4.781, 0.924, 19.426], [4.805, 0.94, 16.217], [3.168, 1.84, 22.025], [3.212, 1.815, 23.967], [4.785, 0.914, 24.531], [4.809, 0.897, 21.54], [1.585, 4.574, 16.792], [1.585, 4.482, 18.722], [3.169, 3.675, 19.425], [3.188, 3.68, 16.162], [1.587, 4.582, 22.025], [1.59, 4.623, 23.912], [3.191, 3.683, 24.528], [3.174, 3.712, 21.396], [0.01, 1.841, 27.068], [0.092, 1.889, 28.944], [1.585, 0.932, 29.686], [1.557, 0.924, 26.481], [-1.586, 4.591, 27.12], [-1.589, 4.591, 29.078], [0.01, 3.659, 29.69], [-0.008, 3.638, 26.475], [3.177, 1.839, 27.069], [3.093, 1.888, 29.002], [4.783, 0.923, 29.728], [4.814, 0.935, 26.443], [1.592, 4.582, 27.075], [1.591, 4.487, 29.006], [3.174, 3.667, 29.7], [3.195, 3.682, 26.461]]}, "run_times": ["r²SCAN+rVV10 relaxation of a strained layer in VASP, 2 runs (4 to 32 atoms): 84 to 1,830 s each on 16 vCPUs (AMD EPYC, Intel Xeon).", "r²SCAN and HSE06 levels of a strained layer in VASP, 2 runs (4 to 32 atoms): 319 to 2,376 s each on 16 vCPUs (AMD EPYC).", "r²SCAN levels of a strained layer, without and with spin–orbit coupling, in VASP, 2 runs (4 to 32 atoms): 88 to 722 s each on 16 vCPUs (AMD EPYC).", "r²SCAN relaxation of the superlattice in VASP, 2 runs (96 atoms): 1,532 to 1,763 s each on 60 vCPUs (AMD EPYC, Intel Xeon)."]}